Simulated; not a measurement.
{"formula": "ZrAg2Zn", "space_group": "P4mm", "property": "orbital make-up of the electronic states", "method": {"name": "r²SCAN, with Löwdin's projections of the states", "program": "our DFT code", "known_error": "In our tests on 61 crystals, our DFT code and VASP agreed within 0.05 eV on a centre and 1 point on a share nine times in ten, but another choice of orbitals often changes a share by 10 to 60% of itself, and typically moves a centre by 0.1 eV, or by 0.3 for an early metal's d and 0.7 for a metal's p."}, "notes": ["Our DFT code projects the states on free atoms' orbitals, made orthogonal by Löwdin's method, and our own script averages over energy, so counts and shares are approximate.", "A shell's centre is the mean energy of the middle 80% of its filled states, over all its element's atoms, and its marks are the means around their 10% and 90% points. Its count includes its share of the bonds, so a formally empty shell has one too.", "In our tests against measurement (in arXiv:1505.05245 and arXiv:2007.11150), r²SCAN put the d states of Zn and Cd 1.6 to 3.2 eV too high.", "Energies are from the Fermi level, and states are counted down to −12 eV, or −17 for Zr 4d and Zn 3d. A shell may have gaps between its marks, so its centre is a mean and needn't be a level. Weight in a distant band can pull a mark far out, and the centre too.", "Densities of states are of both spins, and are converged to about 5%, except beside narrow peaks and in dips. Those at the Fermi level are averaged over about 0.1 eV, so beside a steep edge they take in its tail.", "The rest of the states lies in shells that aren't named, such as most elements' outer s, or in no orbital, as between the atoms. Most metals' empty p shells aren't projected on, so their neighbours' counts and shares take in part of that weight."], "values": {"filled_shells": {"Zr 4d": {"electrons_per_atom": 3.4, "centre_eV": -1.62, "lower_mark_eV": -5.1, "upper_mark_eV": -0.2}, "Ag 4d": {"electrons_per_atom": 9.8, "centre_eV": -5.02, "lower_mark_eV": -6.2, "upper_mark_eV": -3.9}, "Zn 3d": {"electrons_per_atom": 9.9, "centre_eV": -7.44, "lower_mark_eV": -7.6, "upper_mark_eV": -6.9}}, "states_at_the_fermi_level_per_eV_per_atom": 0.71, "mean_states_per_eV_per_atom_in_ranges_from_the_fermi_level": {"−1.5 to 0 eV": 0.54, "−0.3 to 0 eV": 0.66, "0 to 0.3 eV": 0.64, "0 to 1.5 eV": 0.47}, "shares_at_the_fermi_level_percent": {"Zr 4d": 64, "Ag 4d": 4, "Zn 3d": 1, "the rest": 31}, "states_at_the_fermi_level_per_eV_per_atom_of_its_element": {"Zr 4d": 1.82, "Ag 4d": 0.064, "Zn 3d": 0.021}}, "structure": {"cell": {"a": 3.164, "c": 7.103}, "sites": [["Zr", "1a", 0, 0, 0], ["Ag", "1a", 0, 0, 0.4661], ["Ag", "1b", 0.5, 0.5, 0.7171], ["Zn", "1b", 0.5, 0.5, 0.2541]], "relaxed_in": "r²SCAN", "starting_structure": "a calculated one from the Alexandria database"}, "ground_state": {"method": "r²SCAN", "program": "our DFT code", "energy_above_hull_meV_per_atom": 89, "magnetic_order": "none"}, "notes_on_the_results": {"notes": ["Within 1.5 eV of the Fermi level the density of states, per eV and atom and averaged over about 0.1 eV, is highest (0.72) at +0.05 eV. It stays above half of that from −1.78 to +1.43 eV, which reaches beyond those 1.5 eV. Within 1.5 eV of the Fermi level it is lowest (0.32) at the upper end of that range."]}, "run_times": {"this_property": ["Our DFT code, r²SCAN single point with density of states (4 atoms, 605 k-points, 4,410-point k-mesh for the density of states): 28 s on 4 vCPUs (AMD EPYC)."]}}